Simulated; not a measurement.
{"formula": "LaCu2SbAs", "space_group": "P4/nmm", "property": "electric field gradients and quadrupole couplings", "method": {"name": "r²SCAN", "program": "our DFT code", "known_error": "In our tests on 74 crystals, 83 quadrupole couplings of various elements lay typically 10% from the measured ones, and within 25% four times in five, though small ones can be far off."}, "notes": ["The gradients are for atoms at rest. Vzz is the tensor's principal value of largest size. A coupling is the size of eQVzz/h, for the isotope's tabulated quadrupole moment Q (Stone, IAEA, INDC(NDS)-0833, 2021). A site's number counts its element's sites in the structure's order.", "Spin–orbit coupling is left out, which can move the gradients at and beside Sb. In our tests it moved some heavy elements' by next to nothing, and Bi's in Bi₂Se₃ by over half."], "caution": "Some of these results are doubtful; see the notes after them.", "structure": {"origin_choice": 2, "cell": {"a": 4.513, "c": 9.955}, "sites": [["La", "2c", 0.25, 0.25, 0.2664], ["Cu", "2a", 0.75, 0.25, 0], ["Cu", "2c", 0.25, 0.25, 0.604], ["Sb", "2c", 0.25, 0.25, 0.8611], ["As", "2b", 0.75, 0.25, 0.5]], "relaxed_in": "r²SCAN", "starting_structure": "a calculated one from the Open Quantum Materials Database"}, "values": {"sites": {"La": {"Vzz_1e21_V_per_m2": -0.38, "asymmetry": 0.0, "isotope": "139La", "quadrupole_coupling_size_MHz": 1.88, "highest_NQR_line_MHz": 0.403}, "Cu1": {"Vzz_1e21_V_per_m2": -0.78, "asymmetry": 0.0, "Vzz_axis": "along c", "isotope": "63Cu", "quadrupole_coupling_size_MHz": 4.14, "highest_NQR_line_MHz": 2.07}, "Cu2": {"Vzz_1e21_V_per_m2": 0.16, "asymmetry": 0.0, "Vzz_axis": "along c (towards a neighbouring Sb)", "isotope": "63Cu", "quadrupole_coupling_size_MHz": 0.835, "highest_NQR_line_MHz": 0.418}, "Sb": {"Vzz_1e21_V_per_m2": 1.87, "asymmetry": 0.0, "isotope": "121Sb", "quadrupole_coupling_size_MHz": 24.6, "highest_NQR_line_MHz": 7.38}, "As": {"Vzz_1e21_V_per_m2": -12.4, "asymmetry": 0.0, "isotope": "75As", "quadrupole_coupling_size_MHz": 93.6, "highest_NQR_line_MHz": 46.8}}}, "ground_state": {"method": "r²SCAN", "program": "our DFT code", "energy_above_hull_meV_per_atom": 60, "magnetic_order": "none"}, "repeats": [{"of": "a calculation of field gradients", "report": ["Electric field gradients at Cu, by VASP in r²SCAN, for the crystal at rest. Vzz is the tensor's principal value of largest size, in 10²¹ V/m², and η its asymmetry. C_Q is the size of eQVzz/h, for ⁶³Cu, which has spin 3/2 and Q = −220 mb. Every atom is held where it was in our DFT code's calculation of the field gradients.", "Cu1: Vzz = −0.75 along c and η = 0, so ⁶³Cu has C_Q = 3.98 MHz and its NQR line at 1.99 MHz.", "Cu2: Vzz = +0.081 along c (towards a neighbouring Sb) and η = 0, so ⁶³Cu has C_Q = 0.433 MHz and its NQR line at 0.217 MHz. A coarser mesh of k-points changes it by 23%.", "Of these sites Cu1 counts, since its gradient is the largest.", "Vzz at other sites: La −0.35, Sb +1.72, As −11.8.", "Spin–orbit coupling is left out, which can move the gradients at and beside Sb.", "In our tests in r²SCAN, gradients of under 10²¹ V/m² differed between the two codes by 0.09 × 10²¹ or more at one site in ten.", "The number of sites follows from the structure, which the repeat holds, so it isn't checked."]}], "notes_on_the_results": {"notes": ["At Cu2, a coarser mesh of k-points changes the gradient by 11%.", "By Löwdin's projections, Cu1's d orbitals hold 9.79 electrons, and dxy + dx²−y² − (dxz + dyz)/2 − dz² is +0.01, with z along the axis of Vzz; Cu2's d orbitals hold 9.71 electrons, and dxy + dx²−y² − (dxz + dyz)/2 − dz² is −0.01, with z along the axis of Vzz. These counts move charge from anions to cations, so they compare only between sites with like neighbours, and to about 0.03 electron. A positive imbalance makes Vzz more positive, but uneven p orbitals, which aren't counted, often outweigh it.", "At La, Sb and As, a coarser mesh of k-points may change the gradient by up to a quarter, or by 0.04 × 10²¹ V/m² where it is small."]}, "run_times": {"this_property": ["Our DFT code, r²SCAN single point with electric field gradients, 2 runs (10 atoms): 15 s (968 k-points) and 21 s (1,960 k-points) on 16 vCPUs (AMD EPYC).", "Our DFT code, r²SCAN single point (10 atoms, 432 k-points): 38 s on 4 vCPUs (AMD EPYC).", "Together these used 12 vCPU-minutes."]}}